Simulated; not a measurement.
{"formula": "Ba3ZnNb2O9", "space_group": "P-3m1", "property": "vacancy", "of": {"defect": "Ba vacancy", "site": ["Ba", "2d", "1/3", "2/3", 0.3352], "charge": 0}, "method": {"name": "r²SCAN supercell, relaxed in a fixed cell", "program": "dft", "known_error": "In 25 pure metals the vacancy's energy was 0.3 eV from the measured one on average and up to 1.1 eV off, and five vacancies other than O's in compounds with a gap were 0.2 to 1.1 eV too low; no alloy or metallic compound was checked, and of magnetic compounds only two oxides, whose O vacancies were 0.3 and 0.9 eV too high."}, "notes": ["It is in a supercell of 90 atoms that repeats every 10.0 Å.", "In the compound the chemical potential of Ba is at most its element's, and wherever it is lower, the vacancy costs less by as much.", "Only the neutral defect was calculated, though in a crystal with a gap a charged one may cost less.", "An element's sites are numbered in the order in which the structure lists them.", "The remaining notes are on the crystal's structure and ground state.", "In a wide-gap oxide of Ti, V, Nb, Ta, Mo or W, the gap in r²SCAN is typically 0 to 15% below the measured edge of absorption, by our tests."], "caution": "Some of these results are doubtful; see the notes after them.", "values": {"formation_energy_with_its_atom_put_in_its_element_eV": 9.72, "the_same_with_no_atom_moved_eV": 10.74, "element_as": "bcc Ba (space group Im-3m)", "change_of_net_moment_muB": 0.0}, "structure": {"cell": {"a": 5.789, "c": 7.11}, "sites": [["Ba", "1a", 0, 0, 0], ["Ba", "2d", "1/3", "2/3", 0.3352], ["Zn", "1b", 0, 0, 0.5], ["Nb", "2d", "1/3", "2/3", 0.8227], ["O", "3e", 0.5, 0, 0], ["O", "6i", 0.1722, 0.8278, 0.6757]], "relaxed_in": "r²SCAN", "starting_structure": "a calculated one from the Materials Project"}, "ground_state": {"method": "r²SCAN", "program": "dft", "energy_above_hull_meV_per_atom": 0, "magnetic_order": "none"}, "notes_on_the_results": {"notes": ["Of the sites that DFT relaxed, the cheapest is Ba2.", "Relaxing moves the nearest atoms: 12 O by 0.07 Å outwards; 1 Nb by 0.10 Å inwards.", "The crystal's gap in r²SCAN is 3.36 eV, and the vacancy leaves 2.0 holes in the valence band or near it. Electrons or holes crowd the band of so small a cell, and an estimate of that, 0.15 eV, has been taken off the energy. Even so, the vacancy's energy can lie 0.5 eV from a lone one's.", "Many real oxides, nitrides and halides trap a hole on one or two anions beside a cation's vacancy, and a functional without exact exchange tends to spread it. So such a vacancy's empty levels may lie much deeper in the gap, and nothing here shows that it is a shallow acceptor.", "A learned potential (PET-OMat) gave DFT its first guesses, and found no other low minimum by pushing the atoms around this vacancy. Seven further starting structures for DFT had a new bond between two of the vacancy's anions. Those gave no clearly lower form. Also relaxed: Ba2 from a starting structure with bonded anions, 0.08 eV higher, but 0.07 eV lower without our estimates for crowded bands (its largest move is O's 1.46 Å and its shortest new contact is O–O at 1.48 Å); Ba2 from a starting structure with bonded anions, 0.16 eV higher (its largest move is O's 0.74 Å and its shortest new contact is O–O at 1.51 Å); Ba1 from a starting structure with bonded anions, 0.20 eV higher (its largest move is O's 1.48 Å and its shortest new contact is O–O at 1.48 Å); Ba2 from a starting structure with bonded anions, 0.26 eV higher; Ba1 from its first guess, 0.32 eV higher; Ba2 from a starting structure with bonded anions, 0.82 eV higher; Ba1 from a starting structure with bonded anions, 0.86 eV higher; Ba1 from a starting structure with bonded anions, 1.06 eV higher."]}, "run_times": {"this_property": ["The learned potential PET-OMat, relaxations of a supercell with a vacancy (89 atoms, 2 defect positions): 92 s on 16 vCPUs (AMD EPYC).", "r²SCAN relaxation in a fixed cell, 11 runs (2×2×2 k-mesh): from 18 s (89 atoms, 5 steps) to 63 s (89 atoms, 10 steps) on 16 vCPUs (AMD EPYC), summing to 6.8 min.", "r²SCAN single point, 26 runs (89 atoms): from 16 s (2×2×2 k-mesh) to 69 s (2×2×2 k-mesh, spin-polarised) on 16 vCPUs (AMD EPYC), summing to 18 min.", "r²SCAN single point, 2 runs (15 atoms): 9 s (48 k-points) and 12 s (108 k-points) on 4 vCPUs (AMD EPYC).", "Together these used 7.0 vCPU-hours.", "Its runs, timed or not, include those on the perfect crystal, but not any shared ones behind its element's energy."]}}